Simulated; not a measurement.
{"formula": "Ca2Ni2Sn", "space_group": "Immm", "property": "orbital make-up of the electronic states", "method": {"name": "r²SCAN, with Löwdin's projections of the states", "program": "our DFT code", "known_error": "In our tests on 61 crystals, our DFT code and VASP agreed within 0.05 eV on a centre and 1 point on a share nine times in ten, but another choice of orbitals often changes a share by 10 to 60% of itself, and typically moves a centre by 0.1 eV, or by 0.3 for an early metal's d and 0.7 for a metal's p."}, "notes": ["Our DFT code projects the states on free atoms' orbitals, made orthogonal by Löwdin's method, and our own script averages over energy, so counts and shares are approximate.", "A shell's centre is the mean energy of the middle 80% of its filled states, over all its element's atoms, and its marks are the means around their 10% and 90% points. Its count includes its share of the bonds, so a formally empty shell has one too.", "Energies are from the Fermi level, and states are counted down to −12 eV, or −17 for Sn 5s and Sn 5p. A shell may have gaps between its marks, so its centre is a mean and needn't be a level. Weight in a distant band can pull a mark far out, and the centre too.", "Densities of states are of both spins, and are converged to about 5%, except beside narrow peaks and in dips. Those at the Fermi level are averaged over about 0.1 eV, so beside a steep edge they take in its tail.", "The rest of the states lies in shells that aren't named, such as most elements' outer s, or in no orbital, as between the atoms. Most metals' empty p shells aren't projected on, so their neighbours' counts and shares take in part of that weight.", "The empty d shell of Ca is projected on for the shares, and not for the counts.", "The d shell of Ca is wide enough to take in part of the neighbours' states, so its weight at the Fermi level can be too high.", "These states are calculated without spin–orbit coupling, which would split Sn 5p."], "caution": "The crystal's structure or ground state is in some doubt; see the notes after the results.", "structure": {"cell": {"a": 4.232, "b": 5.463, "c": 8.931}, "sites": [["Ca", "4i", 0, 0, 0.3001], ["Ni", "4g", 0, 0.2768, 0], ["Sn", "2b", 0, 0.5, 0.5]], "relaxed_in": "r²SCAN", "starting_structure": "a calculated one from the Alexandria database"}, "values": {"filled_shells": {"Ni 3d": {"electrons_per_atom": 9.0, "centre_eV": -1.45, "lower_mark_eV": -2.3, "upper_mark_eV": -0.6}, "Sn 5s": {"electrons_per_atom": 1.6, "centre_eV": -7.69, "lower_mark_eV": -8.6, "upper_mark_eV": -3.2}, "Sn 5p": {"electrons_per_atom": 3.7, "centre_eV": -2.59, "lower_mark_eV": -4.4, "upper_mark_eV": -0.3}}, "states_at_the_fermi_level_per_eV_per_atom": 0.64, "mean_states_per_eV_per_atom_in_ranges_from_the_fermi_level": {"−1.5 to 0 eV": 1.68, "−0.3 to 0 eV": 0.85, "0 to 0.3 eV": 0.46, "0 to 1.5 eV": 0.49}, "shares_at_the_fermi_level_percent": {"Ni 3d": 44, "Sn 5p": 27, "Ca 3d": 18, "Sn 5s": 1, "the rest": 11}, "states_at_the_fermi_level_per_eV_per_atom_of_its_element": {"Ca 3d": 0.28, "Ni 3d": 0.71, "Sn 5s": 0.026, "Sn 5p": 0.85}}, "ground_state": {"method": "r²SCAN", "program": "our DFT code", "energy_above_hull_meV_per_atom": 103, "magnetic_order": "none"}, "notes_on_the_results": {"notes": ["Within 1.5 eV of the Fermi level the density of states, per eV and atom and averaged over about 0.1 eV, is highest (3.92) at −1.30 eV. It stays above half of that from −1.73 to −1.07 eV, which reaches beyond those 1.5 eV. Within 1.5 eV of the Fermi level it is lowest (0.36) at +1.30 eV.", "The remaining notes are on the crystal's structure and ground state.", "Another structure of this formula, one from Alexandria in space group C2/c, lies 9 meV per atom below the crystal."]}, "run_times": {"this_property": ["Our DFT code, r²SCAN single point with density of states, 2 runs (5 atoms, 9×9×9 k-mesh, 17×17×17 k-mesh for the density of states): 14 s each on 16 vCPUs (AMD EPYC).", "Of these, the runs added for the analysis of the shells (methods run: r²SCAN) used 3.7 vCPU-minutes.", "Of these, the runs added for the analysis of the Fermi level (methods run: r²SCAN) used 3.7 vCPU-minutes.", "A calculation may also rest on runs that weren't added for it."]}}